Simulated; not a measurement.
{"formula": "Ba2CrSbO6", "space_group": "Fm-3m", "property": "electronic permittivity and Born charges", "method": {"name": "HSE06 perturbation theory, with the ions held, on the structure from r²SCAN+U (U = 1 eV on Cr), in its magnetic order and averaged over that order's domains", "program": "dft", "known_error": "In our tests of HSE06 on 15 magnetic insulators, beside four in which it gave no value or didn't finish, the electronic permittivity was typically 6% from the measured one, and no crystal's mean error was much over 10%, except in two compounds of Eu, whose values were 20 and 51% too high."}, "notes": ["The indices and the reflectance, at normal incidence, hold well below the gap and above the vibrations, and the polarisability is by Clausius and Mossotti's relation.", "Tensors have x along a and y in the plane of a and b, and a Born tensor is that of the atom at its site's listed position, with a row for each direction of the field.", "The structure's stability wasn't tested in HSE06.", "The values leave out spin–orbit coupling.", "The remaining notes are on the crystal's structure and ground state.", "In our tests on oxides, the gap in r²SCAN with a U missed measured ones by 0.5 eV on average, and was about as often too wide as too narrow.", "r²SCAN+U can choose the wrong magnetic order, or give one to a crystal that really has none."], "values": {"electronic_permittivity": 4.39, "refractive_index": 2.09, "principal_refractive_indices": [2.095, 2.095, 2.095], "birefringence": 0.0, "reflectance_below_the_gap": 0.125, "electronic_polarisability_Å3_per_formula_unit": 16.6, "electronic_permittivity_tensor": [[4.39, 0, 0], [0, 4.39, 0], [0, 0, 4.39]], "born_charges_e": [{"site": "Ba", "mean": 2.79}, {"site": "Cr", "mean": 3.92}, {"site": "Sb", "mean": 5.48}, {"site": "O", "mean": -2.5, "tensor": [[-3.71, 0, 0], [0, -1.89, 0], [0, 0, -1.89]]}]}, "structure": {"cell": {"a": 8.066}, "sites": [["Ba", "8c", 0.25, 0.25, 0.25], ["Cr", "4a", 0, 0, 0], ["Sb", "4b", 0.5, 0.5, 0.5], ["O", "24e", 0.2523, 0, 0]], "relaxed_in": "r²SCAN+U (U = 1 eV on Cr)", "starting_structure": "a calculated one from the Alexandria database"}, "ground_state": {"method": "r²SCAN+U", "program": "dft", "energy_above_hull_meV_per_atom": 0, "magnetic_order": "antiferromagnetic"}, "run_times": {"this_property": ["HSE06 single point (20 atoms, 3×3×3 k-mesh, spin-polarised): 20 s on 16 vCPUs (AMD EPYC).", "HSE06 DFPT permittivity and Born charges with their ground state (20 atoms, 3×3×3 k-mesh, further k-points of its own for the field's response, spin-polarised): 1.9 min on 32 vCPUs (AMD EPYC).", "Together these used 67 vCPU-minutes."]}}